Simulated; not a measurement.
{"formula": "YAu2In3", "space_group": "Pmc2_1", "property": "Bader charges", "method": {"name": "r²SCAN, with Bader's analysis of the density", "program": "our DFT code", "known_error": "In our tests on over 100 crystals, our DFT code's and VASP's mean charges of an element differed by 0.01 e in the median, and by about 0.3 e at most, in perchlorates, where our DFT code's match a calculation with all the electrons."}, "notes": ["Sites are numbered by element in the order of the structure's list, and are given only where an element's atoms differ by 0.05 e or more.", "A Bader charge is not an oxidation state: in a salt it's usually smaller, and in an alloy it also counts how the atoms share the space.", "Our own script averages the atoms' charges, and gives any maximum of the density on a bond between two like atoms of a non-metal or metalloid to those atoms.", "Electrons between the atoms, as in an electride, count as an atom's unless the density has a maximum there.", "The values leave out spin–orbit coupling."], "values": {"mean_charges_e": {"Y": 1.75, "Au": -1.36, "In": 0.32}, "charges_of_unlike_sites_e": {"Au1": -1.17, "Au2": -1.54, "In1": 0.36, "In2": 0.26, "In3": 0.35}, "mean_basin_volumes_Å3": {"Y": 16.4, "Au": 27.2, "In": 21.6}}, "structure": {"cell": {"a": 4.366, "b": 8.308, "c": 7.468}, "sites": [["Y", "2a", 0, 0.082, 0], ["Au", "2a", 0, 0.3858, 0.2315], ["Au", "2b", 0.5, 0.115, 0.7156], ["In", "2a", 0, 0.3064, 0.6145], ["In", "2b", 0.5, 0.1984, 0.336], ["In", "2b", 0.5, 0.4075, 0.9394]], "relaxed_in": "r²SCAN", "starting_structure": "a calculated one from the Alexandria database"}, "ground_state": {"method": "r²SCAN", "program": "our DFT code", "energy_above_hull_meV_per_atom": 57, "magnetic_order": "none"}, "run_times": {"this_property": ["Our DFT code, r²SCAN single point with Bader charges (12 atoms, 320 k-points): 2.1 min on 4 vCPUs (Intel Xeon)."]}}